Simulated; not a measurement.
{"formula": "ScGaGe", "space_group": "Cmmm", "property": "optical response and colour of a metal", "method": {"name": "r²SCAN", "program": "dft", "known_error": "In our tests on 21 metals, its reflectance near 633 nm missed the measured one by 4 percentage points in the median, but by 19 to 28 in copper, TiN and AuAl₂, and in an earlier test by 38 in VN."}, "notes": ["The spectrum is that of independent particles, without local fields or spin–orbit coupling. The free electrons' damping isn't calculated, but taken as 0.1 eV. The transitions between bands are smeared by 0.1 eV, and their lifetimes, which would smooth peaks and dips, are left out.", "A reflectance is a flat surface's at normal incidence, and the colour is that of its mirror reflection in daylight. They and ε are means over polarisations. The film is free-standing and has that mean ε, and the sunlight is AM1.5G. The sphere is far smaller than the wavelength, and a value for a range is a mean over photon energy.", "The lowest plasmon is taken as the first energy at which ε₁ rises through zero with an ε₂ under 2, or under 5 if that zero is sharp. The strongest peak of energy loss can lie far higher. Over 8 eV ε₁ often grazes zero, so the plasmon can be many eV wide, and another zero could have counted. Its energy hasn't been tested against measurement."], "structure": {"cell": {"a": 3.932, "b": 13.572, "c": 4.011}, "sites": [["Sc", "4i", 0, 0.3498, 0], ["Ga", "2a", 0, 0, 0], ["Ga", "2c", 0.5, 0, 0.5], ["Ge", "4j", 0, 0.1762, 0.5]], "relaxed_in": "r²SCAN", "starting_structure": "a calculated one, made by putting other elements into a structure from the Materials Project or the Crystallography Open Database and relaxing it with the learned potential PET-OMat"}, "values": {"unscreened_plasma_energy_of_free_electrons_eV": 5.5, "least_unscreened_plasma_energy_over_polarisations_eV": 5.08, "polarisation_of_plasmon_and_onset": "along a", "lowest_plasmon_eV": 15.66, "interband_onset_eV": null, "reflectance_percent": {"450 nm": 58, "550 nm": 58, "633 nm": 62, "650 nm": 62}, "permittivity_at_633_nm": {"ε1": -6.9, "ε2": 23}, "interband_ε2": {"0.5 eV": 72, "0.75 eV": 62, "1 eV": 51, "1.25 eV": 37, "1.5 eV": 27, "2 eV": 22, "3 eV": 19, "5 eV": 8.7}, "plasmonic_quality_−ε1/ε2_at_633_nm": 0.3, "colour_CIELAB": {"L*": 81, "a*": 3, "b*": 0, "C*": 3}, "sunlight_absorbed_by_an_opaque_piece_percent": 34, "daylight_through_a_10_nm_film_percent": 21, "width_of_hyperbolic_range_eV": 0.0, "absorption_of_a_small_sphere_in_water_um2_per_um3": {"400 to 700 nm": 12, "700 to 1350 nm": 4.1}, "mean_interband_ε2_from_800_to_2500_nm": 48}, "ground_state": {"method": "r²SCAN", "program": "dft", "energy_above_hull_meV_per_atom": 64, "magnetic_order": "none"}, "notes_on_the_results": {"notes": ["The free electrons' plasma energy is 5.50 eV (5.8 along a, 5.6 along b and 5.1 along c). The plasmon is given for light polarised along a, where the crystal conducts best. With the transitions between bands, the lowest plasmon lies at 15.66 eV, where that polarisation's ε₁ rises through zero and ε₂, with the free electrons' part, is 0.23.", "For light polarised along a, the ε₂ of the transitions between bands is already over 1 at 0.3 eV, the lowest energy that is looked at, so no onset is given. A clear window, in which it stays under 1 just above the plasmon, is looked for only where the plasmon lies under 5 eV.", "At 633 nm, by axis, ε is −6.2 + 27i along a, −15 + 24i along b and 1.0 + 18i along c. Depending on the polarisation, it reflects 63% along a, 70% along b and 51% along c, a contrast of 19 points.", "The absorption of a small sphere of it in water has no strong, clear peak between 0.5 and 5 eV, but rises to 59 μm² per μm³ by 5 eV. The sphere's plasmon needs ε₁ near −3.5 and a small ε₂.", "From 1.82 eV to 2.91 eV, ε₁ is negative for one polarisation and positive for another. But to count as hyperbolic it has to be larger in size than ε₂ in both, and no such range is 0.05 eV wide. Within that stretch it comes nearest at 2.36 eV, where ε is −4.9 + 23i along a, −9.5 + 18i along b and 5.8 + 17i along c."]}, "run_times": {"this_property": ["r²SCAN single point with independent-particle optics (6 atoms, 576 k-points, 82 bands, k·p interpolation between the k-points): 62 s on 4 vCPUs (AMD EPYC)."]}}